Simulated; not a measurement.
{"formula": "Ca3LaAs3", "space_group": "P2_13", "property": "refractive index and optical absorption", "method": {"name": "r²SCAN+rVV10 by independent particles, moved to HSE06's gap, without excitons, local fields, phonons or spin–orbit coupling", "program": "dft", "known_error": "In our tests on 54 crystals with direct gaps over 1.2 eV, it missed the refractive index measured below the gap by 3% on average, while Abbe numbers were about a quarter too high, and absorption near the edge was often only half the measured."}, "notes": ["r²SCAN+rVV10 misplaces the f levels of La, so the transitions from or to them are unreliable.", "The onsets share the error of HSE06's gap. In our tests on 150 semiconductors to which it gave 1 to 4 eV, HSE06 missed the measured gap by 0.3 eV on average, and was up to about 1 eV too narrow in ionic ones.", "The remaining notes are on the crystal's structure and ground state.", "The gap in r²SCAN+rVV10 is typically 20 to 30% too narrow, by our tests."], "caution": "Some of these results are doubtful; see the notes after them.", "values": {"refractive_index_at_long_wavelengths": 3.14, "electronic_permittivity": 9.86, "refractive_index_at_589_nm": 4.05, "abbe_number": null, "onset_of_direct_absorption_at_1_per_μm_eV": 1.7, "onset_above_band_gap_eV": 0.03, "onset_of_direct_absorption_at_10_per_μm_eV": 2.15, "direct_absorption_at_589_nm_per_μm": 8.7, "efficiency_of_an_ideal_solar_cell_0.5_μm_thick_by_direct_absorption_percent": 28.2}, "structure": {"cell": {"a": 9.005}, "sites": [["Ca", "4a", 0.0665, 0.0665, 0.0665], ["Ca", "4a", 0.5704, 0.5704, 0.5704], ["Ca", "4a", 0.8146, 0.8146, 0.8146], ["La", "4a", 0.3165, 0.3165, 0.3165], ["As", "12b", 0.0006, 0.7499, 0.1237]], "relaxed_in": "r²SCAN+rVV10", "starting_structure": "a calculated one from the Alexandria database"}, "ground_state": {"method": "r²SCAN+rVV10", "program": "dft", "energy_above_hull_meV_per_atom": 0, "magnetic_order": "none"}, "notes_on_the_results": {"notes": ["Every transition is moved up by 0.28 eV, which makes the least direct gap 1.69 eV, as in HSE06. That is also its band gap, to within 0.02 eV.", "The transition across r²SCAN+rVV10's least direct gap, at Γ, is allowed: its Kane energy 2|p|²/m is 2.03 eV, as a mean over polarisations. Several states lie at each end, and the Kane energy is summed over those at one end.", "Up to 9 eV, the mean ε₂, smoothed by 0.1 eV, has a peak of 14 at 2.9 eV.", "Light of 589 nm lies above the direct gap, so the index there is the real part of a complex one, which we haven't tested and which can change fast with the wavelength. The index rises by 0.4284 from 656 to 486 nm, for an Abbe number of 7.1, which doesn't count, since the crystal absorbs at or near those wavelengths.", "Sunlight (AM1.5G) offers 23.2 mA/cm² above the band gap of 1.68 eV, of which a film 500 nm thick on a mirror, with no reflection at its front, absorbs 22.2. With only the radiative loss of a perfect absorber with that gap, a film's efficiency would be 28.2%.", "Spin–orbit coupling, which is left out, narrows the band gap by 0.08 eV, and may move the onsets by as much."]}, "run_times": {"this_property": ["HSE06 single point with band energies, 2 runs (28 atoms, 3×3×3 k-mesh): 36 s (bands at 1 k-point) and 49 s (bands at 3 k-points) on 32 vCPUs (AMD EPYC).", "r²SCAN+rVV10 single point with independent-particle optics (28 atoms, 3×3×3 k-mesh, 411 bands, k·p interpolation between the k-points): 3.0 min on 4 vCPUs (AMD EPYC).", "r²SCAN+rVV10 single point with independent-particle optics (28 atoms, 3×3×3 k-mesh, 1 k-point for the optics, 150 empty bands): 2.0 min on 4 vCPUs (AMD EPYC).", "Together these used 66 vCPU-minutes."]}}